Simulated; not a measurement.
{"formula": "MnRhTiSe4", "space_group": "Cm", "property": "plasma frequency and Fermi velocity", "method": {"name": "r²SCAN", "program": "The DFT code and BoltzTraP2 26.3.1", "known_error": "In our tests on 28 metals, its plasma frequencies missed the measured ones by 13% in the median and were mostly too high, most of all in the magnets Fe and FeSn, at 1.7 and 2.6 times the measured."}, "notes": ["BoltzTraP2 interpolated the bands from 414 irreducible k-points. The sums over the Fermi surface are at 300 K, without spin–orbit coupling. The plasma frequency is Drude's, unscreened. All electrons are taken to have one mean free path λ, which isn't calculated. Correlations that make electrons heavier are left out.", "These are the figures of the magnetic order that is given, and can change much with that order.", "The remaining notes are on the crystal's structure and ground state.", "Without a U, r²SCAN can turn an insulating sulfide or selenide with moments into a metal, as r²SCAN did GaV₄S₈ in our tests, though most such metals had no gap in HSE06 either.", "r²SCAN can give a metal moments that are too large, or that the real one lacks, and can choose the wrong order."], "values": {"plasma_frequency_eV": 1.7, "rms_fermi_velocity_1e5_m_per_s": 2.76, "resistivity_times_mean_free_path_1e-16_ohm_m2": 49.6, "lowest_plasma_frequency_eV": 1.12, "highest_plasma_frequency_eV": 1.96, "resistivity_times_mean_free_path_along_best_axis_1e-16_ohm_m2": 36.4, "resistivity_times_mean_free_path_along_worst_axis_1e-16_ohm_m2": 105, "spin_polarisation_of_current_percent": -56}, "structure": {"cell": {"a": 13.627, "b": 3.622, "c": 6.224, "beta": 115.57}, "sites": [["Mn", "2a", 0, 0, 0], ["Rh", "2a", 0.2539, 0, 0.2916], ["Ti", "2a", 0.7456, 0, 0.6854], ["Se", "2a", 0.1146, 0, 0.4598], ["Se", "2a", 0.3567, 0, 0.0163], ["Se", "2a", 0.6402, 0, 0.985], ["Se", "2a", 0.8812, 0, 0.5307]], "relaxed_in": "r²SCAN", "starting_structure": "a calculated one from the Open Quantum Materials Database"}, "ground_state": {"method": "r²SCAN", "program": "dft", "energy_above_hull_meV_per_atom": 39, "magnetic_order": "ferrimagnetic"}, "notes_on_the_results": {"notes": ["The plasma frequency is 1.96 eV along b, 1.89 at 12° from c and 1.12 at 12° from the normal to the bc plane, with a root mean square of 1.70.", "The resistivity times λ is 36.4 × 10⁻¹⁶ Ω m² along b, 42.7 at 9° from c and 105 at 9° from the normal to the bc plane, with a harmonic mean of 49.6.", "The mean plasma frequency is 0.80 eV for the majority spin and 1.51 eV for the minority spin, which add in squares. In these sums the two spins have 0.06 and 0.23 states per eV and atom, with root-mean-square velocities of 2.95 and 2.72 × 10⁵ m/s. With one relaxation time, the current's spin polarisation is 56%, in favour of the minority spin."]}, "run_times": {"this_property": ["r²SCAN single point with band energies, 3 runs (7 atoms, 768 k-points, spin-polarised): from 41 s (bands at 146 k-points) to 62 s (bands at 414 k-points) on 16 vCPUs (AMD EPYC), summing to 2.5 min.", "BoltzTraP2, band interpolation and Boltzmann transport, 2 runs (7 atoms, 6 bands): 3 s (146 irreducible k-points) and 3 s (414 irreducible k-points) on 4 vCPUs (AMD EPYC).", "Together these used 41 vCPU-minutes."]}}